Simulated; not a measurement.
{"fragment": "Ru(Me-amd)", "formula": "RuC4H9N2", "abbreviations": {"Me-amd": "N,N'-dimethylacetamidinate, C4H9N2"}, "face": "RuAl(110)", "about": "Part of a network of reactions for the thermal atomic layer deposition of RuAl on itself. The slab was cut from the crystal at rev-vdW-DF2's lattice (a = 2.993 Å), and is 6.3 Å thick, with its lowest 50% of atoms held and Al and Ru outermost. In rev-vdW-DF2 its surface energy is 42% above that of the lowest face that was tried, (100), at chemical potentials midway between those of the film's equilibria with its two neighbouring solids. In rev-vdW-DF2's tests of this slab with Cl, CO and an adatom, a finer k-mesh than the energies' moved an energy of adsorption by up to 0.007 eV (0.4%), a wider cell (where the site was the same) by 0.01 eV (0.6%), and more held layers by 0.05 eV (2.7%), where the percentages are of those energies' mean size. The clean slab has no moment in rev-vdW-DF2, but r²SCAN+rVV10 has a magnetic state that is 1 meV an atom lower, which isn't used.", "method": "Plane-wave PAW DFT. rev-vdW-DF2 made the structures and vibrations, from starts that learned potentials proposed, and r²SCAN+rVV10, optB88-vdW and RPBE are single points on those structures. optB88-vdW is close kin to rev-vdW-DF2, so their agreement shows little, and RPBE has no dispersion, so it binds large fragments too weakly. A star marks what is adsorbed. Each fragment is alone in its cell on a clean face, where a film that grows is crowded and rough. Energies are electronic, with no zero-point energy unless they say so. The slab is Al32Ru32, with its lowest 32 atoms held, in a cell of 1.01 nm² by 25 Å, with a dipole correction. Its k-mesh is 2×2 shifted for structures and 3×3 for energies, which are extrapolated from a Gaussian smearing of 0.2 eV. Each energy had a search for lower electronic states. rev-vdW-DF2's also tested for a magnet, and the other methods have spin only where it found one. Free molecules and solids were relaxed in rev-vdW-DF2 too, in cells and meshes of their own, and each method has one cutoff for them and the slab. Atoms count as bonded within 1.22 times the sum of their covalent radii plus 0.1 Å, and hollows of different stacking aren't told apart. Wavenumbers are with the slab held still, so by the reduced mass the stretch of a bond to one of its atoms is too low, by up to about half where that atom is much the lighter.", "search": "The learned potential PET-MAD relaxed 112 starts, which were made by docking it at random sites. It then tried 96 changes to the lowest. Another learned potential relaxed 144 more starts. DFT relaxed 5 of the proposed structures.", "known_errors": ["Against 9 binding energies of H, O and small molecules on Ru, Rh and Ir, derived from measurements, the mean absolute error was 0.33 eV (29% of the mean size) in rev-vdW-DF2, 0.49 (43%) in r²SCAN+rVV10, 0.33 (29%) in optB88-vdW and 0.29 (25%) in RPBE. In rev-vdW-DF2, all of them were too strong. RPBE's error is mostly that of NH₃ and two alkanes, which it binds too weakly or not at all. In rev-vdW-DF2, 7 differences between them of over 0.2 eV (0.61 on average) were 25% off, and 100% had the right sign. So rev-vdW-DF2 missed our pass mark (0.2 eV and 25%, with differences under 50% off and 85% right in sign). Trends between faces are barely tested. No measured case had a halogen, a precursor or a large ligand, or was on Mo or a compound.", "In all 26 whole reactions that were checked against tabulated enthalpies (of metal halides, carbonyls and RuO₄), all four methods put the way from the gaseous precursor to the film too far uphill, by a mean 1.6 to 1.9 eV a molecule (47% to 57% of the mean size). Their spread doesn't show this error, and how it's shared among the steps is unknown.", "A random 75 early fragments were searched again, about three times as hard and from another seed. In rev-vdW-DF2 that found a state over 0.1 eV lower (3% of a mean formation energy) in 6 of them, by at most 0.8 eV. The larger ones among them had had about 50 to 65 starts on PET-MAD, where later ones have 112."], "first_starts_that_became_something_else_on_PET-MAD": {"Ru(CH3NC(CH3)NCH2)* + H*": 1}, "formation_energy_eV": {"reaction": "Ru(solid) + 4 CH4(g) + 2 NH3(g) → Ru(Me-amd)* + 6.5 H2(g)", "rev-vdW-DF2": 4.19, "r²SCAN+rVV10": 4.64, "optB88-vdW": 4.01, "RPBE": 5.68, "range": "1.67 eV, 36% of their mean size (0.63 eV without RPBE)", "signs": "agree"}, "in_rev-vdW-DF2": {"bonded": "Ru to 2 Al and 2 Ru", "bonds_to_the_slab_Å": {"Ru1–Ru(s)": [2.35, 2.35], "Ru1–Al(s)": [2.73, 2.73]}, "own_bonds_Å": {"Ru1–N6": 2.07, "C2–N6": 1.45, "Ru1–C7": 2.44, "N6–C7": 1.34, "C7–C8": 1.5, "Ru1–N12": 2.07, "C7–N12": 1.34, "N12–C13": 1.45}, "bader_charge_e": -0.27, "bader_charges_e": {"Ru1": 0.02, "C2": 0.35, "N6": -1.08, "C7": 0.97, "C8": 0.01, "N12": -1.08, "C13": 0.35}, "work_function_eV": {"clean": 4.91, "with_it": 3.71}, "d_band_centre_of_the_bonded_atoms_when_clean_eV": -0.83, "largest_move_of_a_slab_atom_Å": 0.08, "wavenumbers_cm-1": "36 41 43 54 84 110 143 146 150 170 205 243 248 274 326 406 534 546 559 777 917 1003 1040 1065 1078 1111 1131 1180 1342 1366 1388 1408 1412 1426 1433 1436 1438 1471 1480 2887 2889 2945 2948 2950 2996 2997 3016 3050", "poses_and_their_eV_above_it_on_the_structures_mesh": [["Ru to 2 Al and 2 Ru", 0.0], ["Ru to 2 Al and 2 Ru; N to 1 Al and 1 Ru", 0.2], ["Ru to 2 Al and 2 Ru; N to 1 Ru (×2)", 0.51]], "structure_Å": "Ru1 0.00 0.00 1.72; C2 -1.52 2.08 3.66; H3 -1.78 2.19 4.72; H4 -1.02 3.00 3.32; H5 -2.46 1.98 3.08; N6 -0.72 0.89 3.44; C7 0.49 0.72 4.00; C8 1.13 1.66 4.96; H9 0.39 2.13 5.62; H10 1.63 2.47 4.40; H11 1.89 1.16 5.57; N12 1.08 -0.36 3.45; C13 2.47 -0.69 3.67; H14 2.65 -0.90 4.74; H15 2.71 -1.60 3.10; H16 3.16 0.11 3.34; Al(s) -1.78 1.22 0.06; Al(s) 1.76 -1.28 0.06; Ru(s) 0.90 1.27 -0.03; Ru(s) -0.91 -1.30 -0.01"}, "run_times": ["a search for a fragment's poses with the learned potential PET-MAD (80 atoms): 648 s on 16 vCPUs (AMD EPYC).", "relaxations with a learned potential, and not DFT (80 atoms): 31 s on one shared H100.", "rev-vdW-DF2 relaxation of a slab, 6 runs (64 to 80 atoms): 22 to 658 s each on 16 vCPUs (AMD EPYC, Intel Xeon).", "rev-vdW-DF2 single point on a slab, with a search for lower electronic states, 3 runs (64 to 80 atoms): 15 to 615 s each on 16 vCPUs (AMD EPYC, Intel Xeon).", "r²SCAN+rVV10 single point on a slab, with a search for lower electronic states, 2 runs (64 to 80 atoms): 202 to 347 s each on 16 vCPUs (Intel Xeon).", "optB88-vdW single point on a slab, with a search for lower electronic states, 2 runs (64 to 80 atoms): 29 to 32 s each on 16 vCPUs (AMD EPYC).", "RPBE single point on a slab, with a search for lower electronic states, 2 runs (64 to 80 atoms): 24 to 94 s each on 16 vCPUs (AMD EPYC, Intel Xeon).", "rev-vdW-DF2 force constants of an adsorbate by finite differences in the DFT code, 3 runs (80 atoms): 300 to 426 s each on 16 vCPUs (AMD EPYC)."]}